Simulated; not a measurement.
{"formula": "Rb3MoBr6", "space_group": "P2_1/c", "property": "relaxed structure and formation energy", "method": {"name": "r²SCAN+U+rVV10 (U = 2.7 eV on Mo)", "program": "dft", "known_error": "On oxides and halides with a U in our tests, it missed measured formation enthalpies by 0.03 eV per atom and volumes by 2% on average. Its competing phases and elements may have used any of our builds. Put on one zero, their energies agreed within 0.13 meV per atom in nine of ten, but about one magnetic run in fifty ended in another state."}, "notes": ["A learned potential took the relaxation's first steps, and DFT finished it. No distortion of lower symmetry was looked for, except any that an order of spins or orbitals brings, so the crystal may be unstable against one.", "The hull is built from a list of measured and predicted phases of these elements, in the same method. Most of those were relaxed by a learned potential and then loosely by DFT, which in a few left the potential's cell as it was.", "The energies of the metals with a U, and of O₂, F₂ and Cl₂, each have a shift that is fitted to measured formation enthalpies.", "A label such as Rb1 counts that element's sites, in the structure's order.", "The formation energy is relative to bcc Rb, Mo's fitted energy and solid Br₂.", "Our list of phases has no other structure of this formula, so none was compared.", "r²SCAN+U+rVV10 can choose the wrong magnetic order, or give one to a crystal that really has none."], "caution": "Some of these results are doubtful; see the notes after them.", "values": {"formation_energy_eV_per_atom": -1.565, "energy_above_hull_meV_per_atom": 14, "band_gap_eV": 3.44, "gap_is_direct": false, "least_direct_gap_eV": 3.45, "density_g_per_cm3": 3.87, "volume_Å3_per_atom": 35.72, "magnetic_order": "antiferromagnetic", "kind_of_order_is_decided_in_this_method": false, "net_moment_μB_per_formula_unit": 0.0, "dimensions_of_bonding": 3, "is_polar": false, "nearest_neighbours_Å": {"Mo–Br": 2.62, "Rb–Br": 3.26}, "neighbours": {"Rb1": "6 Br (2 at 3.26 and 4 at 3.31 Å) [RbBr₆ octahedron, angles 85 to 95°]", "Rb2": "8 Br at 3.38 to 3.94 Å [1 more Br at 4.46 Å]", "Mo": "6 Br (2 at 2.62, 2 at 2.63 and 2 at 2.64 Å) [MoBr₆ octahedron]", "Br1": "1 Mo at 2.62 Å and 3 Rb (1 at 3.26, 1 at 3.39 and 1 at 3.42 Å)", "Br2": "1 Mo at 2.63 Å and 4 Rb at 3.31 to 3.94 Å", "Br3": "1 Mo at 2.64 Å and 4 Rb at 3.31 to 3.84 Å"}, "lowest_mixture_of_other_formulas": [{"formula": "Rb3Mo2Br9", "space_group": "P6_3/mmc", "share_of_atoms": 0.7, "formation_energy_eV_per_atom": -1.406, "structure_is_from": "the Materials Project"}, {"formula": "RbBr", "space_group": "Pm-3m", "share_of_atoms": 0.3, "formation_energy_eV_per_atom": -1.985, "structure_is_from": "the Materials Project"}], "energy_above_that_mixture_meV_per_atom": 14}, "structure": {"cell": {"a": 7.581, "b": 8.37, "c": 13.59, "beta": 124.07}, "sites": [["Rb", "2a", 0, 0, 0], ["Rb", "4e", 0.2916, 0.0885, 0.7554], ["Mo", "2d", 0.5, 0, 0.5], ["Br", "4e", 0.1717, 0.0299, 0.2796], ["Br", "4e", 0.2581, 0.6586, 0.0488], ["Br", "4e", 0.4048, 0.2259, 0.0555]], "relaxed_in": "r²SCAN+U+rVV10 (U = 2.7 eV on Mo)", "before_relaxation": {"source": "a calculated one from the Alexandria database", "space_group": "P2_1/c", "cell": {"a": 7.992, "b": 8.347, "c": 13.832, "beta": 123.77}, "sites": [["Rb", "2a", 0, 0, 0], ["Rb", "4e", 0.2821, 0.0769, 0.7573], ["Mo", "2d", 0.5, 0, 0.5], ["Br", "4e", 0.1819, 0.0252, 0.2861], ["Br", "4e", 0.2867, 0.6679, 0.0551], ["Br", "4e", 0.3966, 0.233, 0.0553]]}}, "notes_on_the_results": {"notes": ["The RbBr in the mixture lies 3 meV per atom below its usual form, which is in space group Fm-3m (COD 9009737).", "The magnetic order is undecided, since the lowest states are too close to rank with confidence. The spins lie 7.6 Å or more apart and hardly couple, so they would be paramagnetic at all but the lowest temperatures.", "The gap depends on the order: in r²SCAN+U+rVV10 and on the same k-points, another state, with a net moment of 3.0 μB per formula unit, has a gap that is 0.07 eV narrower.", "Occupations of the d shells' natural orbitals, out of 1 for each spin, with U = 2.7 eV on Mo: Mo, majority 0.99 × 3, 0.38 × 2 and minority 0.29 × 2, 0.09 × 3.", "The band gap is indirect, from the zone-boundary point k = (0.5, 0.5, −1) to the zone-boundary point k = (0.5, 0.5, −0.5). At their nearest, the two edges' k-points lie 0.28 Å⁻¹ apart. The least direct gap lies at the zone-boundary point k = (0.5, 0.5, −0.5). Here k is in the reciprocal axes of the conventional cell.", "The gap in r²SCAN+U+rVV10 may be too narrow, but a U on Mo or W can also open a gap in a crystal that is really a metal."]}, "run_times": {"relaxation_and_ground_state": ["The learned potential PET-MAD, first guess at the structure, which DFT may not use (20 atoms): 16 s on 4 vCPUs (AMD EPYC).", "r²SCAN+U+rVV10 single point, 9 runs (spin-polarised): from 8 s (20 atoms, 12 k-points, light settings) to 26 s (40 atoms, 8 k-points, light settings) on 16 vCPUs (Intel Xeon), summing to 2.2 min.", "r²SCAN+U+rVV10 single point (20 atoms, 12 k-points, light settings): 48 s on 4 vCPUs (Intel Xeon).", "r²SCAN+U+rVV10 relaxation, 3 runs (20 atoms, spin-polarised): from 26 s to 56 s (both of those: 60 k-points, 2 steps) on 16 vCPUs (Intel Xeon), summing to 1.8 min.", "r²SCAN+U+rVV10 single point with band energies, 2 runs (20 atoms, 60 k-points, spin-polarised): 63 s (bands at 68 k-points) and 74 s (bands at 84 k-points) on 16 vCPUs (Intel Xeon).", "Together these used 1.8 vCPU-hours."]}}